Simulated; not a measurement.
{"formula": "Mg3Pd12Bi", "space_group": "P4/mmm", "property": "relaxed structure and formation energy", "method": {"name": "r²SCAN", "program": "our DFT code", "known_error": "On alloys and other crystals with few anions or none in our tests, it missed measured formation enthalpies by 0.05 eV per atom and volumes by 1.5% on average. Its competing phases and elements may have used any of our builds. Put on one zero, their energies agreed within 0.13 meV per atom in nine of ten, but about one magnetic run in fifty ended in another state."}, "notes": ["A learned potential took the relaxation's first steps, and DFT finished it. No distortion of lower symmetry was looked for, except any that an order of spins or orbitals brings, so the crystal may be unstable against one.", "The values with spin–orbit coupling rest on a further run, with no atom moved. All the others leave it out. In our tests on six compounds, our DFT code and VASP differed by 0.01 eV per atom on average in the coupling's effect on the formation energy.", "The hull is built from a list of measured and predicted phases of these elements, in the same method. Most of those were relaxed by a learned potential and then loosely by DFT, which in a few left the potential's cell as it was.", "In our tests the cohesive energies of 22 transition metals missed by 0.4 eV per atom on average, and a compound carries its elements' errors in proportion.", "Without spin–orbit coupling, which lowers free atoms of Tl, Pb, Bi and Po, the cohesive energy is too high.", "The states at the Fermi level are averaged over about 0.1 eV.", "A label such as Mg1 counts that element's sites, in the structure's order.", "The formation energy is relative to hcp Mg, fcc Pd (ferromagnetic in r²SCAN, unlike the real metal; the moments lower that metal by about 10 meV per Pd atom) and rhombohedral Bi.", "Our list of phases has no other structure of this formula, so none was compared."], "structure": {"cell": {"a": 3.998, "c": 15.701}, "sites": [["Mg", "1a", 0, 0, 0], ["Mg", "2g", 0, 0, 0.2431], ["Pd", "1c", 0.5, 0.5, 0], ["Pd", "1d", 0.5, 0.5, 0.5], ["Pd", "2h", 0.5, 0.5, 0.2435], ["Pd", "4i", 0, 0.5, 0.1214], ["Pd", "4i", 0, 0.5, 0.3664], ["Bi", "1b", 0, 0, 0.5]], "relaxed_in": "r²SCAN", "before_relaxation": {"source": "a calculated one from the Alexandria database", "space_group": "P4/mmm", "cell": {"a": 4.02, "c": 15.967}, "sites": [["Mg", "1a", 0, 0, 0], ["Mg", "2g", 0, 0, 0.2433], ["Pd", "1c", 0.5, 0.5, 0], ["Pd", "1d", 0.5, 0.5, 0.5], ["Pd", "2h", 0.5, 0.5, 0.2442], ["Pd", "4i", 0, 0.5, 0.1215], ["Pd", "4i", 0, 0.5, 0.3667], ["Bi", "1b", 0, 0, 0.5]]}}, "values": {"formation_energy_eV_per_atom": -0.414, "energy_above_hull_meV_per_atom": 9, "cohesive_energy_eV_per_atom": 3.95, "band_gap_eV": 0.0, "states_at_fermi_level_per_eV_per_atom": 0.72, "unenhanced_sommerfeld_coefficient_mJ_per_K2_per_mol_of_atoms": 1.7, "density_g_per_cm3": 10.31, "volume_Å3_per_atom": 15.69, "magnetic_order": "none", "formation_energy_with_spin_orbit_eV_per_atom": -0.397, "band_gap_with_spin_orbit_eV": 0.0, "states_at_fermi_level_with_spin_orbit_per_eV_per_atom": 0.73, "dimensions_of_bonding": 3, "is_polar": false, "nearest_neighbours_Å": {"Mg–Pd": 2.76, "Pd–Pd": 2.76, "Pd–Bi": 2.83}, "neighbours": {"Mg1 and Mg2": "12 Pd at 2.76 to 2.83 Å [cuboctahedron]", "Pd1 and Pd3": "8 Pd at 2.76 to 2.78 Å and 4 Mg at 2.83 Å [cuboctahedron]", "Pd2": "4 Bi at 2.83 Å and 8 Pd at 2.90 Å [cuboctahedron]", "Pd4": "4 Mg (2 at 2.76 and 2 at 2.77 Å) and 8 Pd (2 at 2.76, 2 at 2.77 and 4 at 2.83 Å) [cuboctahedron]", "Pd5": "8 Pd (2 at 2.78, 4 at 2.83 and 2 at 2.90 Å), 2 Mg at 2.78 Å and 2 Bi at 2.90 Å [cuboctahedron]", "Bi": "12 Pd (4 at 2.83 and 8 at 2.90 Å) [cuboctahedron]"}, "shortest_distances_of_other_pairs_Å": {"Mg–Mg": 3.82, "Bi–Bi": 4.0}, "lowest_mixture_of_other_formulas": [{"formula": "MgPd3", "space_group": "I4/mmm", "share_of_atoms": 0.5, "formation_energy_eV_per_atom": -0.471, "structure_is_from": "the Materials Project"}, {"formula": "MgPd6Bi", "space_group": "P4/mmm", "share_of_atoms": 0.5, "formation_energy_eV_per_atom": -0.375, "structure_is_from": "Alexandria"}], "energy_above_that_mixture_meV_per_atom": 9}, "notes_on_the_results": {"notes": ["The relaxed crystal is itself among the listed phases, one from Alexandria.", "No lower state came from starting with parallel or opposed spins."]}, "run_times": {"relaxation_and_ground_state": ["The learned potential PET-MAD, first guess at the structure, which DFT may not use (16 atoms): 11 s on 4 vCPUs (Intel Xeon).", "Our DFT code, r²SCAN single point, 2 runs (16 atoms): 10 s (32 k-points, spin-polarised) and 11 s (243 k-points, light settings) on 4 vCPUs (AMD EPYC).", "Our DFT code, r²SCAN single point, 10 runs (16 atoms): from 9 s to 19 s (both of those: 243 k-points, spin-polarised, light settings) on 16 vCPUs, summing to 2.3 min.", "Our DFT code, r²SCAN relaxation (16 atoms, 243 k-points, 4 steps): 13 s on 16 vCPUs (Intel Xeon).", "Our DFT code, r²SCAN single point with band energies (16 atoms, 196 k-points, bands at 111 k-points): 19 s on 16 vCPUs (Intel Xeon).", "Our DFT code, r²SCAN single point with density of states (16 atoms, 98 k-points, 784-point k-mesh for the density of states): 8 s on 16 vCPUs (AMD EPYC).", "Our DFT code, r²SCAN+SOC single point with density of states (16 atoms, 98 k-points, 784-point k-mesh for the density of states): 24 s on 16 vCPUs (AMD EPYC).", "Together these used 56 vCPU-minutes."]}}